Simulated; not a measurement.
{"formula": "Ag2HgGeSeS3", "space_group": "Cm", "property": "a calculation that gave no result", "of": {"calculation": "a switching path"}, "method": {"name": "a switching path, for the crystal as relaxed in r²SCAN", "program": "The DFT code for the ground state"}, "notes": ["The remaining notes are on the crystal's structure and ground state.", "r²SCAN puts Cu's and Ag's filled d levels too high, so such a compound's gap is typically 0.6 to 1.1 eV too narrow, and can close."], "structure": {"cell": {"a": 8.126, "b": 7.978, "c": 7.123, "beta": 124.17}, "sites": [["Ag", "4b", 0, 0.2253, 0], ["Hg", "2a", 0.4688, 0, 0.4895], ["Ge", "2a", 0.9711, 0, 0.4808], ["Se", "2a", 0.3238, 0, 0.7404], ["S", "2a", 0.8569, 0, 0.7018], ["S", "4b", 0.369, 0.2762, 0.2513]], "relaxed_in": "r²SCAN", "starting_structure": "a calculated one from the Open Quantum Materials Database"}, "ground_state": {"method": "r²SCAN", "program": "dft", "energy_above_hull_meV_per_atom": 14, "magnetic_order": "none"}, "notes_on_the_results": {"notes": ["The polarisation would be the change from a reference, a non-polar structure halfway to the reversed crystal, and each one that DFT was given couldn't be relaxed, or changed too far as it relaxed. The search found only far references, which take a large shear, or a shift of over 1.2 Å for some atom or 0.56 Å as a root mean square. A real crystal may well not switch by so long a route."]}, "run_times": {"this_calculation": ["r²SCAN relaxation, 4 runs (8 atoms): from 23 s (480 k-points, 6 steps) to 31 s (224 k-points, 13 steps) on 16 vCPUs (AMD EPYC), summing to 1.8 min.", "r²SCAN single point (8 atoms, 480 k-points): 15 s on 16 vCPUs (AMD EPYC).", "Together these used 32 vCPU-minutes."]}}